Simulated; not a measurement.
{"formula": "La9Sn3N2", "space_group": "P-3m1", "property": "relaxed structure and formation energy", "method": {"name": "r²SCAN", "program": "dft", "known_error": "On alloys and other crystals with few anions or none in our tests, it missed measured formation enthalpies by 0.05 eV per atom and volumes by 1.5% on average. Its competing phases and elements may have used any of our builds. Put on one zero, their energies agreed within 0.13 meV per atom in nine of ten, but about one magnetic run in fifty ended in another state."}, "notes": ["A learned potential took the relaxation's first steps, and DFT finished it. No distortion of lower symmetry was looked for, except any that an order of spins or orbitals brings, so the crystal may be unstable against one.", "The values with spin–orbit coupling rest on a further run, with no atom moved and the spins started along c. All the others leave it out.", "The hull is built from a list of measured and predicted phases of these elements, in the same method. Most of those were relaxed by a learned potential and then loosely by DFT, which in a few left the potential's cell as it was.", "The states at the Fermi level are averaged over about 0.1 eV.", "A label such as La1 counts that element's sites, in the structure's order.", "The formation energy is relative to double hcp La, grey Sn and N₂ molecules.", "Our list of phases has no other structure of this formula, so none was compared.", "r²SCAN can give a metal moments that are too large, or that the real one lacks, and can choose the wrong order."], "values": {"formation_energy_eV_per_atom": -0.931, "energy_above_hull_meV_per_atom": 46, "cohesive_energy_eV_per_atom": 4.84, "band_gap_eV": 0.0, "states_at_fermi_level_per_eV_per_atom": 0.81, "unenhanced_sommerfeld_coefficient_mJ_per_K2_per_mol_of_atoms": 1.91, "density_g_per_cm3": 6.78, "volume_Å3_per_atom": 28.57, "magnetic_order": "ferromagnetic", "kind_of_order_is_decided_in_this_method": true, "net_moment_μB_per_formula_unit": 3.02, "formation_energy_with_spin_orbit_eV_per_atom": -0.931, "band_gap_with_spin_orbit_eV": 0.0, "states_at_fermi_level_with_spin_orbit_per_eV_per_atom": 0.8, "dimensions_of_bonding": 3, "is_polar": false, "nearest_neighbours_Å": {"La–N": 2.49, "La–Sn": 3.59}, "neighbours": {"La1": "2 N at 2.56 Å (180° apart), 8 La (4 at 3.58 and 4 at 3.62 Å) and 4 Sn at 3.62 Å", "La2": "1 N at 2.49 Å, 8 La at 3.51 to 3.72 Å and 4 Sn (1 at 3.59, 2 at 3.62 and 1 at 3.63 Å)", "Sn1": "12 La (6 at 3.62 and 6 at 3.63 Å) [cuboctahedron]", "Sn2": "12 La (3 at 3.59 and 9 at 3.62 Å) [cuboctahedron]", "N": "6 La (3 at 2.49 and 3 at 2.56 Å) [NLa₆ octahedron]"}, "lowest_mixture_of_other_formulas": [{"formula": "La3SnN", "space_group": "Pm-3m", "share_of_atoms": 0.714, "formation_energy_eV_per_atom": -1.145, "structure_is_from": "the Materials Project"}, {"formula": "La3Sn", "space_group": "Pm-3m", "share_of_atoms": 0.286, "formation_energy_eV_per_atom": -0.556, "structure_is_from": "the Materials Project"}], "energy_above_that_mixture_meV_per_atom": 46}, "structure": {"cell": {"a": 7.23, "c": 8.835}, "sites": [["La", "3e", 0.5, 0, 0], ["La", "6i", 0.1714, 0.8286, 0.331], ["Sn", "1a", 0, 0, 0], ["Sn", "2d", "1/3", "2/3", 0.6656], ["N", "2d", "1/3", "2/3", 0.1678]], "relaxed_in": "r²SCAN", "before_relaxation": {"source": "a calculated one from the Alexandria database", "space_group": "P-3m1", "cell": {"a": 7.222, "c": 8.825}, "sites": [["La", "3e", 0.5, 0, 0], ["La", "6i", 0.1714, 0.8286, 0.33], ["Sn", "1a", 0, 0, 0], ["Sn", "2d", "1/3", "2/3", 0.6656], ["N", "2d", "1/3", "2/3", 0.1697]]}}, "run_times": {"relaxation_and_ground_state": ["The learned potential PET-MAD, first guess at the structure, which DFT may not use (14 atoms): 14 s on 4 vCPUs (AMD EPYC).", "r²SCAN single point, 5 runs (14 atoms): from 18 s (100 k-points, light settings) to 45 s (100 k-points, spin-polarised, light settings) on 4 vCPUs (Intel Xeon), summing to 3.0 min.", "r²SCAN single point, 8 runs: from 11 s (14 atoms, 288 k-points) to 72 s (14 atoms, 100 k-points, spin-polarised, light settings) on 16 vCPUs (AMD EPYC), summing to 4.6 min.", "r²SCAN relaxation, 2 runs (14 atoms, 5 steps): 24 s (288 k-points) and 38 s (135 k-points, spin-polarised) on 16 vCPUs (AMD EPYC).", "r²SCAN single point with band energies, 2 runs (14 atoms, 288 k-points, bands at 74 k-points, spin-polarised): 47 to 61 s each on 16 vCPUs (AMD EPYC).", "r²SCAN single point with density of states, 2 runs (14 atoms, 4×4×4 k-mesh, 8×8×8 k-mesh for the density of states, spin-polarised): 30 to 32 s each on 16 vCPUs (AMD EPYC).", "r²SCAN+SOC single point with density of states (14 atoms, 4×4×4 k-mesh, 8×8×8 k-mesh for the density of states): 1.9 min on 16 vCPUs (AMD EPYC).", "Together these used 3.0 vCPU-hours."]}}